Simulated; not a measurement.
{"step": "Ru(PhEt)(chd)* + O* → Ru(cyclo[CH2CHCHCHCHCH])(PhEt)* + OH*", "covered_by": "O*, 10 in the cell, or 5.9 a nm²", "abbreviations": {"PhEt": "ethylbenzene, C8H10", "chd": "1,3-cyclohexadiene, C6H8"}, "face": "Ru(10-15)", "about": "Part of a network of reactions for the thermal atomic layer deposition of Ru on itself. The slab was cut from the crystal at rev-vdW-DF2's lattice (a = 2.711, c = 4.276 Å), and is 7.2 Å thick, with its lowest 50% of atoms held. It has narrow (0001) terraces, between steps of both close-packed sorts. In rev-vdW-DF2's tests of this slab with Cl, CO and an adatom, a finer k-mesh than the energies' moved an energy of adsorption by up to 0.01 eV (0.6%), a wider cell (where the site was the same) by 0.01 eV (0.6%), and more held layers by 0.13 eV (7.0%), where the percentages are of those energies' mean size.", "method": "Plane-wave PAW DFT in our DFT code. rev-vdW-DF2 made the structures and vibrations, from starts that learned potentials proposed, and r²SCAN+rVV10, optB88-vdW and RPBE are single points on those structures. optB88-vdW is close kin to rev-vdW-DF2, so their agreement shows little. RPBE has no dispersion, so it binds large fragments too weakly, to the slab and to each other. A star marks what is adsorbed. Energies are electronic, with no zero-point energy unless they say so. PET-MAD ran with D3 dispersion. The slab is Ru100, with its lowest 50 atoms held, in a cell of 1.69 nm² by 25 Å, with a dipole correction. Its k-mesh is 2×2 shifted for structures and 2×2 shifted for energies, which are extrapolated from a Gaussian smearing of 0.2 eV. Each energy had a search for lower electronic states. rev-vdW-DF2's also tested for a magnet, and the other methods have spin only where it found one. In a bond or a structure the slab's atoms are marked (s) and the layer's (l), and z is from the slab's highest atom under the layer alone. Atoms count as bonded within 1.22 times the sum of their covalent radii plus 0.1 Å, and hollows of different stacking aren't told apart. Wavenumbers are with the slab held still, so by the reduced mass the stretch of a bond to one of its atoms is too low, by up to about half where that atom is much the lighter. The layer is held still too, so the stretch of a heavy atom's bond to one of its light atoms can be several times too low. The layer's copies are spectators, and whatever the equation names is added to them. Every structure has that same count, which stay whole on the slab but are arranged anew, and its energy is taken against the layer alone, as its own search arranged it, which needn't be the lowest way. What is added can squeeze the spectators into the rest of a small cell, which can cost more than on a wide face at this coverage. Only a metal atom that is added, bare or in a complex, may bond to spectators, and not if one of its ligands is their like. Any other bond to one counts as another species, and so as another step. Whether such a layer would form, or last at a process's temperature, isn't tested here. Each reactant and product is at its lowest found, in a cell of its own with the whole layer. But Ru(PhEt)(chd)* was sought by landing the free molecule, so a lower form may lie behind a barrier. A path may pass through such a form, and the values still count from the given one.", "the_layer_alone_in_rev-vdW-DF2": {"copies_by_their_bonds": {"O to 3 Ru": 8, "O to 2 Ru": 2}}, "search": "The learned potential PET-MAD began 18 scans and 40 guesses with the bonds half made, tried tops in 64 further arrangements of the spectators, and refined the lowest. A further search put DFT's top on the clean face among the spectators. Another search began from a low pose of Ru(PhEt)(chd)* that DFT had relaxed. DFT tried only the lowest few paths, and a lower one may exist. Moves between sites, of the spectators too, are taken to be faster than the step.", "known_errors": ["Against 15 barriers of small molecules on Ru, Rh, Ir and NiAl, derived from measurements (three are those of functionals that match molecular beams, one of them RPBE), the mean absolute error was 0.41 eV (46% of the mean size) in rev-vdW-DF2, 0.50 (55%) in r²SCAN+rVV10, 0.35 (39%) in optB88-vdW and 0.16 (18%) in RPBE. On average rev-vdW-DF2 put the 7 from the gas 0.56 eV (77%) too low, the 5 splittings on the surface 0.29 eV (31%) too low and the 3 recombinations 0.28 eV (22%) too high. In rev-vdW-DF2, 29 differences between them of over 0.2 eV (0.87 on average) were 58% off, and 86% had the right sign. So rev-vdW-DF2 missed our pass mark (0.2 eV and 25%, with differences under 50% off and 85% right in sign). RPBE met it. Trends between faces are barely tested. No measured case had a halogen, a precursor or a large ligand, or was on Mo or a silicide.", "In all 26 whole reactions that were checked against tabulated enthalpies (of metal halides, carbonyls and RuO₄), all four methods put the way from the gaseous precursor to the film too far uphill, by a mean 1.6 to 1.9 eV a molecule (47% to 57% of the mean size). Their spread doesn't show this error, and how it's shared among the steps is unknown.", "That check is of clean faces. Among spectators only two values were checked, water's binding among O on Ru and CO's barrier to burning among O on Rh (with 0.44 of a layer, against the measured 0.5), and the mean absolute error was 0.18 eV (20% of the mean size) in rev-vdW-DF2, 0.33 (37%) in r²SCAN+rVV10, 0.18 (21%) in optB88-vdW and 0.27 (30%) in RPBE. These are too few for a pass.", "A lower arrangement may exist. A fragment that is no step's reactant has seldom had such a start.", "Of 161 random states and tops on covered faces, a search twice as long from another seed found one lower by over 0.1 eV for 29 (18%), by 1.12 eV at most, and only a higher one for 25. It found one for 1 of the 2 that had none.", "In 14 random cases with no spin in the narrower cells, VASP's r²SCAN+rVV10 gave the saddles' heights over their two ends within 0.008 eV of this program's on average (1.0% of their mean size), and 0.04 eV at worst."], "outcome": "On the lowest proposed path DFT couldn't converge this step's saddle, so the barrier is only an estimate, which may be too high or too low. The top is no stationary point: DFT relaxed it with its reacting coordinates held where PET-MAD's path was highest, and with springs on any other bond within the adsorbate that was about to part. ", "top_above_the_reactants_eV": {"clean": {"rev-vdW-DF2": 1.47, "r²SCAN+rVV10": 1.54, "optB88-vdW": 1.62, "RPBE": 1.84}}, "in_rev-vdW-DF2": {"apart": {"Ru(PhEt)(chd)*": "Ru to 5 Ru; C to 1 Ru (×7); C to 2 Ru", "O*": "O to 3 Ru"}, "at_the_top": {"bonds_to_the_slab_Å": {"Ru1–Ru(s)": [2.54, 2.59, 2.64, 2.7, 2.84], "C9–Ru(s)": [2.16], "C10–Ru(s)": [2.35], "C12–Ru(s)": [2.19], "C14–Ru(s)": [2.23], "C18–Ru(s)": [2.36], "C20–Ru(s)": [2.15], "C32–Ru(s)": [2.28, 2.45], "O34–Ru(s)": [2.05, 2.14, 2.2]}, "own_bonds_Å": {"C2–C6": 1.54, "C6–C9": 1.51, "C9–C10": 1.43, "C10–C12": 1.44, "C12–C14": 1.43, "Ru1–C16": 2.31, "C14–C16": 1.47, "C9–C18": 1.44, "C16–C18": 1.49, "C20–C22": 1.42, "Ru1–C24": 2.14, "C22–C24": 1.44, "Ru1–C26": 2.28, "C24–C26": 1.47, "Ru1–H28": 1.99, "C26–C29": 1.53, "C20–C32": 1.44, "C29–C32": 1.52}, "bader_charge_e": -0.73, "bader_charges_e": {"Ru1": 0.3, "C2": 0.03, "C6": 0.04, "C9": -0.09, "C10": -0.1, "C12": -0.1, "C14": -0.12, "C16": -0.11, "C18": -0.11, "C20": -0.11, "C22": -0.09, "C24": -0.11, "C26": -0.16, "C29": 0.06, "C32": -0.18, "O34": -0.9}, "work_function_eV": {"the_layer_alone": 5.87, "with_it": 4.62}, "wavenumbers_cm-1": "1309i 36 50 87 100 106 121 136 146 163 169 175 207 212 225 244 257 273 298 317 331 341 353 403 440 472 477 514 524 529 534 553 581 640 703 711 760 783 790 793 813 822 860 863 887 888 897 904 915 944 947 952 962 984 1002 1029 1054 1065 1070 1084 1121 1129 1146 1157 1164 1201 1232 1257 1267 1281 1283 1298 1333 1353 1360 1371 1373 1402 1421 1423 1427 1438 1444 1447 1453 2867 2868 2941 2946 2951 2966 2990 2996 3017 3019 3025 3058 3060 3063 3073 3077 3086", "to_the_nearest_spectators_Å": ["H11–O(l) 2.12", "H33–O(l) 2.29", "H21–O(l) 2.37"]}}, "notes": ["Some of the clean face's values are from a cell of another width."], "doubts": ["Some of these results are doubtful; see the notes after them."], "notes_on_the_results": {"doubts": ["Ru(PhEt)(chd)* is 0.27 eV higher in rev-vdW-DF2 in the lowest pose found with no bond past the usual limit.", "Ru(PhEt)(chd)* on the clean face is 0.23 eV higher in rev-vdW-DF2 in the lowest pose found with no bond past the usual limit.", "Ru(PhEt)(chd)* on the clean face has a ring that lies on the slab, and holds its Ru by only one carbon, so it's well on the way to splitting.", "In rev-vdW-DF2 1 of 3 starts of Ru(PhEt)(chd)* on the clean face didn't stay as they were. The lowest of those became Ru(PhEt)* + chd*, 0.43 eV above the given state, which may be short-lived."]}, "run_times": ["a search for a fragment's layers with the learned potential PET-MAD (140 atoms): 4,876 s on 16 vCPUs (AMD EPYC).", "anneals by molecular dynamics, and relaxations with a learned potential, and not DFT (110 atoms): 48 s on one shared H100.", "relaxations with a learned potential, and not DFT (110 atoms): 1 s on one shared H100.", "rev-vdW-DF2 relaxation of a slab in our DFT code, 5 runs (110 atoms): 116 to 559 s each on 16 vCPUs (AMD EPYC, Intel Xeon).", "rev-vdW-DF2 single point on a slab in our DFT code, with a search for lower electronic states, 4 runs (110 to 144 atoms): 81 to 1,042 s each on 16 vCPUs (AMD EPYC, Intel Xeon).", "a search for a fragment's poses with the learned potential PET-MAD (133 atoms): 1,886 s on 16 vCPUs (AMD EPYC).", "a search for a step's saddles with the learned potential PET-MAD, 4 runs (134 to 144 atoms): 1,082 to 3,988 s each on 16 vCPUs (AMD EPYC, Intel Xeon).", "a search for a fragment's poses among spectators with the learned potential PET-MAD (143 atoms): 2,244 s on 16 vCPUs (AMD EPYC).", "rev-vdW-DF2 search for a saddle and its ends in our DFT code, with the learned potential PET-MAD choosing the steps, 5 runs (144 atoms): 1,058 to 16,599 s each on 16 vCPUs (AMD EPYC, Intel Xeon).", "r²SCAN+rVV10 single point on a slab in our DFT code, with a search for lower electronic states, 2 runs (110 to 144 atoms): 335 to 389 s each on 16 vCPUs (AMD EPYC).", "optB88-vdW single point on a slab in our DFT code, with a search for lower electronic states, 2 runs (110 to 144 atoms): 96 to 198 s each on 16 vCPUs (AMD EPYC, Intel Xeon).", "RPBE single point on a slab in our DFT code, with a search for lower electronic states, 2 runs (110 to 144 atoms): 61 to 93 s each on 16 vCPUs (AMD EPYC).", "rev-vdW-DF2 force constants of an adsorbate by finite differences in our DFT code, 6 runs (144 atoms): 1,148 to 2,950 s each on 16 vCPUs (AMD EPYC, Intel Xeon)."]}